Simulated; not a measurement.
{"formula": "Sb2Te2Se", "space_group": "R-3m", "property": "relaxed structure and ground state", "method": {"name": "r²SCANh", "program": "dft", "in_general": "The crystal is relaxed with density functional theory in a plane-wave PAW code, using r²SCANh, a hybrid of r²SCAN with a tenth of exact exchange, with spin. DFT starts from a learned potential's guess (PET-MAD or PET-OMat) where that lies near the starting structure, and from the starting structure too where the guess goes far. A few collinear magnetic orders are tried wherever a moment survives, and the relaxation keeps the starting symmetry unless such an order lowers it. All this is at 0 K, for perfectly ordered crystals, without zero-point energy, spin–orbit coupling, a Hubbard U or long-range dispersion forces. Here r²SCAN relaxes each crystal first and searches its magnetic orders. r²SCANh then relaxes it again on a coarser k-mesh, and its energy is corrected to the usual mesh by the change that r²SCAN shows between the two. That leaves an error of about 2 meV per atom in an insulator, and up to 20 in a metal. Where both functionals give a crystal no moments and a gap of over 0.15 eV, and r²SCAN shows that the coarser mesh displaces its structure, that is corrected in the same way.", "caveats": ["Spin–orbit coupling, which is left out, may narrow this gap. In our tests on 257 tellurides, pooled over methods from PBE and r²SCAN to hybrids and G₀W₀, it took 0.2 eV off the gap in the median, and up to 0.6."]}, "structure": {"cell": {"a": 4.205, "c": 31.444}, "sites": [["Sb", "6c", 0, 0, 0.3903], ["Te", "6c", 0, 0, 0.2218], ["Se", "3a", 0, 0, 0]], "relaxed_in": "r²SCANh", "starting_structure": "a measured one from the Crystallography Open Database", "before_relaxation": {"space_group": "R-3m", "cell": {"a": 4.188, "c": 29.937}, "sites": [["Sb", "6c", 0, 0, 0.3942], ["Te", "6c", 0, 0, 0.2146], ["Se", "3a", 0, 0, 0]]}}, "values": {"volume_Å3_per_atom": 32.1, "density_g_per_cm3": 5.98, "formation_energy_eV_per_atom": -0.184, "band_gap_eV": 0.68, "least_direct_gap_eV": 0.68, "magnetic_order": "none"}, "measured": ["Measured at 302 K: a = 4.188 Å and c = 29.937 Å (Anderson and Krause, Acta Crystallographica B, 1974; COD 9007591). The relaxed volume is 5.9% larger. In the measured cell, the relaxed fractional coordinates put every atom within 0.22 Å of its measured place."], "notes_on_the_results": {"notes": ["Relaxed Sb₂Te₂Se: space group R-3m, 5 atoms in the primitive cell, 32.10 Å³ per atom, 5.98 g/cm³", "Neighbours: Sb has 3 Te at 2.97 Å and 3 Se at 3.02 Å [SbTe₃Se₃ octahedron]. Te has 3 Sb at 2.97 Å. Se has 6 Sb at 3.02 Å.", "The strongest bonds, judged by their lengths, form layers, and the shortest contact between those is Te–Te at 4.23 Å.", "DFT ends in this structure both from the starting structure and from a learned potential's guess. Those two relaxations were in r²SCAN, from whose result r²SCANh went on.", "Formation energy: −0.184 eV per atom, from rhombohedral Sb (space group R-3m), trigonal Te (space group P3_121) and trigonal Se (space group P3_121).", "Magnetism: no moments.", "r²SCAN had relaxed the crystal to 32.34 Å³ per atom.", "Band gap (r²SCANh): 0.68 eV, direct, at Γ. Spin–orbit coupling, which is left out, may narrow this gap. In our tests on 257 tellurides, pooled over methods from PBE and r²SCAN to hybrids and G₀W₀, it took 0.2 eV off the gap in the median, and up to 0.6. On this structure r²SCAN's gap is 0.39 eV, and direct."]}, "run_times": {"this_calculation": ["r²SCAN single point, 4 runs (5 atoms): from 5 s (64 k-points, spin-polarised) to 8 s (392 k-points) on 4 vCPUs (AMD EPYC), summing to 24 s.", "r²SCAN relaxation, 3 runs (5 atoms): from 8 s (100 k-points, 6 steps) to 37 s (338 k-points, 6 steps) on 4 vCPUs (AMD EPYC), summing to 54 s.", "r²SCANh relaxation (5 atoms, 50 k-points, 6 steps): 18 s on 16 vCPUs (AMD EPYC).", "r²SCAN single point with band energies, 2 runs (5 atoms, 169 k-points): 5 s (bands at 14 k-points) and 10 s (bands at 88 k-points) on 4 vCPUs (AMD EPYC).", "r²SCANh single point (5 atoms, 100 k-points): 8 s on 16 vCPUs (AMD EPYC).", "r²SCANh single point with band energies (5 atoms, 100 k-points, bands at 5 k-points): 77 s on 16 vCPUs (Intel Xeon).", "Together these used 34 vCPU-minutes."]}}